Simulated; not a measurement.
{"material": "AgMg(110) on MgF₂(101) (rutile structure)", "family": "metal films on oxides and halides", "design": {"metal": "AgMg(110)", "substrate": "MgF2(101)"}, "interface": "AgMg(110) on MgF₂(101) (rutile structure)", "metal_structure": "caesium chloride", "model": "A clean film on a clean face, at 0 K. It is strained to a common cell with at least six of its atoms to a layer, and never to a smaller one or a multiple of that, even where the two lattices match, so it usually meets the face at many different sites. The work of adhesion is the work to part them, or twice the metal's surface energy if that is less. The contact angle follows from it by the Young–Dupré equation.", "method": "r²SCAN+rVV10 with PAW at 450 eV, in the DFT code. The learned potential PET-MAD searched for the face's reconstruction and the film's placing, and DFT relaxed the lowest that it found, with the ceramic's lower half held and the film's outer layers rigid. There is no dipole correction. Each material's crystal and surface energy, and an insulator's band edges, were calculated once beforehand, and aren't among this design's timed runs.", "check_against_measurements": {"summary": "The work of adhesion was compared with published wetting, mostly read at second hand (Harding 1970, Ogino 1973, Li 1992, Gladkikh 2015, and others). Nearly all is of liquid drops, whose works were divided by 0.78, the median ratio of the liquids' measured tensions to the calculated surface energies. On 46 pairs, changes were 0.73 J/m² off, against 0.84 for predicting none, but changes of substrate alone were no better than predicting none, and Fe, Co and Ni on silica came out about 1 J/m² too low. So the least change is supported only for a change of metal. A single contact angle, fitted to all pairs, does better, at 0.60. Pairs that reacted in the laboratory were left out, though some are allowed here, such as Ti on MgO. The angle was not scored, and the height and the barrier are unchecked. Three pairs that were found later, on Y₂O₃ and BaTiO₃, were missed by 0.4 to 0.6 J/m², and leave those figures nearly as they are. Only 16 of the listed crystals were compared, so the rest are unchecked, as are films of Sb, Bi and compounds.", "properties": {"work of adhesion": {"bar": "missed, with an error in a change of 0.73 J/m² where at most 0.45 was allowed, and 73% of signs right where 80% were needed", "least_change_taken_as_resolved": "0.8 J/m²"}}, "failed": {"a work of adhesion's change between two substrates": "an error in a change of 0.68 J/m², against a bar of 0.45 and 0.60 for predicting no change"}}, "warnings": ["The film is perfectly ordered, and none of its elements is let gather at a face. Its contact angle is only formal."], "work_of_adhesion_J_per_m2": 0.84, "work_to_part_J_per_m2": 0.84, "work_to_part_before_sides_relax_J_per_m2": 1.08, "work_to_part_by_PET_MAD_J_per_m2": 0.75, "given_back_as_sides_relax_J_per_m2": {"film": 0.03, "ceramic": 0.21}, "contact_angle_degrees": 103, "metal_surface_energy_J_per_m2": 1.09, "ceramic_surface_energy_mean_of_both_faces_J_per_m2": 1.01, "first_layer_above_highest_ceramic_atom_angstrom": 2.07, "first_layer_to_nearest_ceramic_atom": {"Ag–F": {"least_angstrom": 3.13, "mean_angstrom": 3.29, "film_atoms": 5, "film_atoms_near_the_least": 5, "near_means_within_angstrom": 0.35}, "Ag–Mg": {"least_angstrom": 3.2, "mean_angstrom": 3.28, "film_atoms": 5, "film_atoms_near_the_least": 5, "near_means_within_angstrom": 0.35}, "Mg–F": {"least_angstrom": 2.01, "mean_angstrom": 2.06, "film_atoms": 5, "film_atoms_near_the_least": 5, "near_means_within_angstrom": 0.35}, "Mg–Mg": {"least_angstrom": 2.92, "mean_angstrom": 3.1, "film_atoms": 5, "film_atoms_near_the_least": 5, "near_means_within_angstrom": 0.35}}, "in_the_top_angstrom_of_a_cell_of_the_bare_face": "2 F and 2 Mg", "area_angstrom2": 76.2, "film_principal_strains": [0.0068, -0.0097], "angle_as_laid_between_film_shortest_in_plane_bond_and_face_shortest_repeat_degrees": 35.7, "k_mesh": [6, 2, 1], "electron_barrier_with_HSE06_edges_eV": 2.35, "ceramic_HSE06_gap_on_its_mesh_eV": 9.54, "barrier_range_over_the_middle_atoms_eV": 0.33, "barrier_definition": "The bulk's HSE06 conduction edge, lined up on the electrostatic potential at the slab's middle atoms, less the slab's r²SCAN+rVV10 Fermi level. The range is the span of those atoms' line-ups. That span is between single sites of a thin, relaxed slab, and isn't the mean's error. In 173 test designs the innermost atoms alone moved the mean by at most about 0.25 eV.", "bulk_HSE06_and_r2SCAN_edges_seconds_on_16_CPUs": 7, "crystals": ["AgMg is indexed in Pm-3m, with a = 3.288 Å, as DFT relaxed it. It started from the Crystallography Open Database's entry 1509456, which PET-MAD relaxed first."], "structure_relaxed_by_PET_MAD": {"cell_angstrom": [[0.0, 4.604, 0.0], [-16.549, 0.0, 0.0], [0.0, 0.0, 29.209]], "elements": ["F", "F", "F", "F", "F", "F", "Mg", "Mg", "Mg", "Mg", "Mg", "Mg", "F", "F", "F", "F", "F", "F", "F", "F", "F", "F", "F", "F", "Mg", "Mg", "Mg", "Mg", "Mg", "Mg", "F", "F", "F", "F", "F", "F", "F", "F", "F", "F", "F", "F", "Mg", "Mg", "Mg", "Mg", "Mg", "Mg", "F", "F", "F", "F", "F", "F", "F", "F", "F", "F", "F", "F", "Mg", "Mg", "Mg", "Mg", "Mg", "Mg", "F", "F", "F", "F", "F", "F", "Mg", "Mg", "Mg", "Mg", "Mg", "Ag", "Ag", "Ag", "Ag", "Ag", "Mg", "Mg", "Mg", "Mg", "Mg", "Ag", "Ag", "Ag", "Ag", "Ag", "Mg", "Mg", "Mg", "Mg", "Mg", "Ag", "Ag", "Ag", "Ag", "Ag", "Mg", "Mg", "Mg", "Mg", "Mg", "Ag", "Ag", "Ag", "Ag", "Ag"], "positions_angstrom": [[-4.519, 3.222, 5.502], [-10.035, 3.222, 5.502], [-15.551, 3.222, 5.502], [-1.76, 3.686, 5.5], [-7.276, 3.686, 5.5], [-12.792, 3.686, 5.5], [-0.538, 2.434, 6.284], [-6.055, 2.434, 6.284], [-11.571, 2.434, 6.284], [-3.295, 4.47, 6.286], [-8.812, 4.47, 6.286], [-14.328, 4.47, 6.286], [-2.177, 1.402, 6.948], [-7.694, 1.402, 6.948], [-13.21, 1.402, 6.948], [-4.936, 0.9, 6.948], [-10.452, 0.9, 6.948], [-15.969, 0.9, 6.948], [-0.666, 3.208, 8.078], [-6.182, 3.208, 8.078], [-11.699, 3.208, 8.078], [-3.423, 3.697, 8.079], [-8.939, 3.697, 8.079], [-14.456, 3.697, 8.079], [-2.265, 2.274, 8.786], [-7.782, 2.274, 8.786], [-13.298, 2.274, 8.786], [-5.024, 0.027, 8.784], [-10.54, 0.027, 8.784], [-16.056, 0.027, 8.784], [-3.857, 1.394, 9.56], [-9.373, 1.394, 9.56], [-14.889, 1.394, 9.56], [-1.098, 0.908, 9.56], [-6.615, 0.908, 9.56], [-12.131, 0.908, 9.56], [-2.317, 3.194, 10.588], [-7.85, 3.196, 10.586], [-13.36, 3.191, 10.609], [-5.085, 3.71, 10.578], [-10.603, 3.715, 10.602], [-16.114, 3.718, 10.605], [-3.928, 2.306, 11.279], [-9.455, 2.305, 11.322], [-14.973, 2.302, 11.339], [-1.173, 4.605, 11.32], [-6.699, 4.603, 11.282], [-12.207, 4.605, 11.339], [-0.025, 1.396, 12.142], [-5.508, 1.376, 12.058], [-11.004, 1.374, 12.167], [-2.775, 0.915, 12.09], [-8.24, 0.945, 12.128], [-13.793, 0.915, 12.147], [-4.009, 3.199, 13.095], [-9.502, 3.257, 13.147], [-15.081, 3.223, 13.182], [-1.297, 3.698, 13.162], [-6.749, 3.681, 13.088], [-12.291, 3.657, 13.171], [-0.166, 2.3, 13.903], [-5.608, 2.304, 13.768], [-11.072, 2.315, 13.92], [-2.935, 0.016, 13.822], [-8.293, 0.006, 13.861], [-13.898, 0.002, 13.897], [-1.751, 1.318, 14.675], [-6.975, 1.272, 14.685], [-12.546, 1.256, 14.67], [-4.472, 0.948, 14.625], [-9.687, 1.06, 14.703], [-15.442, 0.99, 14.657], [-9.073, 5.75, 16.639], [-12.323, 5.702, 16.655], [-15.554, 5.696, 16.658], [-18.813, 5.774, 16.646], [-22.232, 5.612, 16.427], [-10.686, 3.408, 16.966], [-13.938, 3.425, 16.959], [-17.179, 3.423, 16.965], [-20.562, 3.395, 16.907], [-23.908, 3.417, 16.901], [-8.964, 3.418, 19.126], [-12.29, 3.419, 19.157], [-15.584, 3.422, 19.16], [-18.916, 3.42, 19.116], [-22.22, 3.419, 19.102], [-10.644, 5.708, 18.993], [-13.938, 5.736, 18.998], [-17.238, 5.716, 18.993], [-20.591, 5.719, 18.886], [-23.844, 5.73, 18.891], [-8.974, 5.726, 21.384], [-12.284, 5.726, 21.384], [-15.593, 5.726, 21.384], [-18.903, 5.726, 21.384], [-22.213, 5.726, 21.384], [-10.629, 3.424, 21.384], [-13.938, 3.424, 21.384], [-17.248, 3.424, 21.384], [-20.558, 3.424, 21.384], [-23.868, 3.424, 21.384], [-8.974, 3.424, 23.709], [-12.284, 3.424, 23.709], [-15.593, 3.424, 23.709], [-18.903, 3.424, 23.709], [-22.213, 3.424, 23.709], [-10.629, 5.726, 23.709], [-13.938, 5.726, 23.709], [-17.248, 5.726, 23.709], [-20.558, 5.726, 23.709], [-23.868, 5.726, 23.709]]}, "structure_relaxed_by_DFT": {"cell_angstrom": [[0.0, 4.604, 0.0], [-16.549, 0.0, 0.0], [0.0, 0.0, 29.209]], "elements": ["F", "F", "F", "F", "F", "F", "Mg", "Mg", "Mg", "Mg", "Mg", "Mg", "F", "F", "F", "F", "F", "F", "F", "F", "F", "F", "F", "F", "Mg", "Mg", "Mg", "Mg", "Mg", "Mg", "F", "F", "F", "F", "F", "F", "F", "F", "F", "F", "F", "F", "Mg", "Mg", "Mg", "Mg", "Mg", "Mg", "F", "F", "F", "F", "F", "F", "F", "F", "F", "F", "F", "F", "Mg", "Mg", "Mg", "Mg", "Mg", "Mg", "F", "F", "F", "F", "F", "F", "Mg", "Mg", "Mg", "Mg", "Mg", "Ag", "Ag", "Ag", "Ag", "Ag", "Mg", "Mg", "Mg", "Mg", "Mg", "Ag", "Ag", "Ag", "Ag", "Ag", "Mg", "Mg", "Mg", "Mg", "Mg", "Ag", "Ag", "Ag", "Ag", "Ag", "Mg", "Mg", "Mg", "Mg", "Mg", "Ag", "Ag", "Ag", "Ag", "Ag"], "positions_angstrom": [[-4.519, 3.222, 5.502], [-10.035, 3.222, 5.502], [-15.551, 3.222, 5.502], [-1.76, 3.686, 5.5], [-7.276, 3.686, 5.5], [-12.792, 3.686, 5.5], [-0.538, 2.434, 6.284], [-6.055, 2.434, 6.284], [-11.571, 2.434, 6.284], [-3.295, 4.47, 6.286], [-8.812, 4.47, 6.286], [-14.328, 4.47, 6.286], [-2.177, 1.402, 6.948], [-7.694, 1.402, 6.948], [-13.21, 1.402, 6.948], [-4.936, 0.9, 6.948], [-10.452, 0.9, 6.948], [-15.969, 0.9, 6.948], [-0.666, 3.208, 8.078], [-6.182, 3.208, 8.078], [-11.699, 3.208, 8.078], [-3.423, 3.697, 8.079], [-8.939, 3.697, 8.079], [-14.456, 3.697, 8.079], [-2.265, 2.274, 8.786], [-7.782, 2.274, 8.786], [-13.298, 2.274, 8.786], [-5.024, 0.027, 8.784], [-10.54, 0.027, 8.784], [-16.056, 0.027, 8.784], [-3.857, 1.394, 9.56], [-9.373, 1.394, 9.56], [-14.889, 1.394, 9.56], [-1.098, 0.908, 9.56], [-6.615, 0.908, 9.56], [-12.131, 0.908, 9.56], [-2.32, 3.2, 10.559], [-7.852, 3.202, 10.556], [-13.362, 3.194, 10.582], [-5.087, 3.705, 10.55], [-10.606, 3.708, 10.573], [-16.115, 3.712, 10.577], [-3.919, 2.306, 11.297], [-9.447, 2.308, 11.339], [-14.963, 2.304, 11.362], [-1.166, 4.6, 11.339], [-6.692, 4.603, 11.298], [-12.202, 4.599, 11.361], [-0.029, 1.405, 12.124], [-5.511, 1.389, 12.042], [-11.007, 1.38, 12.145], [-2.777, 0.904, 12.08], [-8.246, 0.932, 12.107], [-13.796, 0.903, 12.141], [-4.025, 3.223, 13.055], [-9.516, 3.27, 13.104], [-15.091, 3.24, 13.14], [-1.305, 3.68, 13.119], [-6.766, 3.662, 13.045], [-12.3, 3.636, 13.129], [-0.166, 2.313, 13.912], [-5.606, 2.326, 13.775], [-11.065, 2.322, 13.926], [-2.928, -0.01, 13.841], [-8.292, -0.016, 13.868], [-13.891, -0.023, 13.923], [-1.736, 1.306, 14.633], [-6.969, 1.253, 14.628], [-12.527, 1.233, 14.636], [-4.455, 0.974, 14.586], [-9.677, 1.074, 14.658], [-15.425, 1.014, 14.627], [-9.085, 5.761, 16.61], [-12.336, 5.723, 16.635], [-15.548, 5.712, 16.634], [-18.805, 5.783, 16.612], [-22.23, 5.583, 16.37], [-10.698, 3.426, 16.91], [-13.94, 3.432, 16.914], [-17.183, 3.439, 16.908], [-20.55, 3.385, 16.865], [-23.914, 3.408, 16.866], [-8.976, 3.421, 19.096], [-12.294, 3.422, 19.128], [-15.591, 3.423, 19.127], [-18.914, 3.422, 19.089], [-22.222, 3.417, 19.074], [-10.651, 5.711, 18.992], [-13.943, 5.74, 19.004], [-17.236, 5.717, 18.992], [-20.592, 5.719, 18.898], [-23.85, 5.731, 18.902], [-8.978, 5.723, 21.349], [-12.288, 5.723, 21.349], [-15.598, 5.723, 21.349], [-18.908, 5.723, 21.349], [-22.218, 5.723, 21.349], [-10.633, 3.42, 21.349], [-13.943, 3.42, 21.349], [-17.253, 3.42, 21.349], [-20.563, 3.42, 21.349], [-23.872, 3.42, 21.349], [-8.978, 3.42, 23.674], [-12.288, 3.42, 23.674], [-15.598, 3.42, 23.674], [-18.908, 3.42, 23.674], [-22.218, 3.42, 23.674], [-10.633, 5.723, 23.674], [-13.943, 5.723, 23.674], [-17.253, 5.723, 23.674], [-20.563, 5.723, 23.674], [-23.872, 5.723, 23.674]]}, "run_times": ["search of a film's placings with PET-MAD (112 atoms): 65 s on 16 vCPUs (AMD EPYC).", "r²SCAN+rVV10 relaxation of a slab, 5 runs (40 to 112 atoms): 39 to 306 s each on 16 vCPUs (AMD EPYC).", "r²SCAN+rVV10 levels of a slab (112 atoms): 108 s on 16 vCPUs (AMD EPYC)."]}